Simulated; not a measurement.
{"formula": "La2ZnPtO6", "space_group": "P2_1/c", "property": "point defect", "of": {"defect": "Zr on La's site"}, "method": {"name": "r²SCAN supercell at one k-point, searched from several starting structures in PBEsol, relaxed in VASP, given its energies by single points in our DFT code, corrected for its size, and set against HSE06's band edges", "program": "VASP 6.6.1 for the supercells' structures, with our DFT code for their energies, our DFT code for the band edges and the permittivity, and pydefect 0.10.1 for the correction", "known_error": "Twenty donors' levels were 0.15 eV from measured ones on average, but the seven deeper than 0.1 eV were 0.4 off and the worst 1.4; formation energies were 0.5 eV off for Schottky and Frenkel pairs, nearly all in halides, and a like calculation of neutral oxygen vacancies was 0.8 eV off. All those tests but the oxygen vacancies' had VASP's energies for the supercells, and not our DFT code's. The cells weren't relaxed again in our DFT code, which would usually change the energies only slightly. A capture's relaxation and emission peak are more sensitive to that."}, "notes": ["Charges from +1 to −1 were calculated, in a supercell of 80 atoms whose images lie 11.2 Å apart. There, at one mean-value k-point, away from Γ, VASP relaxed eleven defect structures with PBEsol, and then, with r²SCAN, the best at each charge that the defect held. A relaxation stops, often at its first step in the second functional, once it is predicted to gain under 4 meV more in the first or 8 meV in the second, and that gain is counted. One that runs out of steps may have up to 50 meV left. The size correction (after Kumagai and Oba) uses a static permittivity of 20 to 21 by axis.", "Where Zr has a partly filled d or f shell, its levels are less sure, since r²SCAN misplaces such a shell.", "O₂ is taken as no richer than at 1000 K and 1 bar, and all else is at 0 K.", "Each charge's spin was chosen at a k-point that splits degenerate levels, and in PBEsol unless another came close there, so a higher one may be the true one. Only the nearest neighbours are listed, so longer bonds may be left out. In such a compound of Pt, HSE06's gap may be too wide as well as too narrow, and the levels' depths err with it. The edges' error also passes into the formation energies of charged states, and of those with a shallow or localised carrier.", "The remaining notes are on the crystal's structure and ground state.", "The gap of an oxide of Zn, Cd, In or tetravalent Sn in r²SCAN is often half the real one."], "structure": {"cell": {"a": 5.591, "b": 5.7, "c": 9.703, "beta": 125.19}, "sites": [["La", "4e", 0.2607, 0.0494, 0.7495], ["Zn", "2a", 0, 0, 0], ["Pt", "2d", 0.5, 0, 0.5], ["O", "4e", 0.1648, 0.0213, 0.2525], ["O", "4e", 0.2553, 0.7037, 0.0464], ["O", "4e", 0.3462, 0.2106, 0.0475]], "relaxed_in": "r²SCAN", "starting_structure": "a calculated one from the Open Quantum Materials Database"}, "values": {"host_band_gap_eV": 3.35, "stable_charges": [1, -1], "further_charges_may_be_stable": true, "transition_levels": [{"charges": "+1/-1", "above_valence_band_eV": 2.56, "below_conduction_band_eV": 0.79}], "formation_energy_with_fermi_level_at_valence_band_top_eV": {"+1": 0.17, "0": 2.75, "-1": 5.29}, "formation_energy_with_fermi_level_in_mid_gap_eV": 1.84, "growth_for_these_energies": {"favours_the_defect": "most", "chemical_potentials_from_elements_at_0_K_eV": {"Zr": -9.21, "La": -7.84}, "in_equilibrium_with": ["O₂ gas at 1000 K and 1 bar", "solid ZnO from the Materials Project", "solid LaPt₂O₄ (structure by analogy)", "solid La₂Zr₂O₇ from the Materials Project"]}, "capture_of_a_carrier": {"charge_before": -1, "captures": "hole", "zero_phonon_line_eV": 2.54, "relaxation_energy_eV": 1.05, "mean_phonon_energy_meV": 41, "huang_rhys_factor": 25.9, "classical_barrier_to_nonradiative_capture_eV": 0.52, "emission_peak_if_radiative_eV": 1.49, "emission_width_at_300_K_eV": 0.6}}, "ground_state": {"method": "r²SCAN", "program": "our DFT code", "energy_above_hull_meV_per_atom": 0, "magnetic_order": "none"}, "notes_on_the_results": {"notes": ["Aligned by the mean electrostatic potential, HSE06's valence-band top lies 0.87 eV below r²SCAN's, and its conduction-band bottom 0.42 eV above r²SCAN's, whose gap is 2.06 eV with the supercell's settings. These values leave out spin–orbit coupling, which narrows the ground state's gap by 0.10 eV. Unless it is said below, a deep level stays put while those edges move, so its depth changes by that edge's shift.", "The formation energies and levels are from single points in our DFT code with r²SCAN, at the same k-point, on the structures that VASP relaxed: the perfect cell's and the defect's at charges of +1, 0 and −1. The elements' energies are our DFT code's too, as the chemical potentials are. The structures, the spins, the orbitals that decide which states count and the relaxation that follows a capture are VASP's. So are r²SCAN's own gap and band edges above, and the energy by which the perfect crystal traps a carrier, which therefore compares only roughly with the energies here.", "The level (+1/−1) takes more than one electron at once, but there the charge 0 lies 0.02 eV higher, so near that a negative U isn't shown.", "At a charge of +1, it has 8 O at 2.14 to 2.90 Å, where La had 8 O at 2.40 to 2.80 Å. At a charge of −1, it has 6 O at 1.91 to 2.36 Å, where La had 8 O at 2.40 to 2.80 Å (of which 2 O are now 3.01 to 3.14 Å away), and lies 0.3 Å off the site, and one O atom has moved 0.9 Å towards the defect's site.", "At a charge of −1 the defect can capture a hole from the valence-band top, which frees 2.54 eV. The atoms then move, and give 1.05 eV to phonons, so the emission peaks at 1.49 eV. Of that relaxation, 0.21 eV is the correction for the cell's size, mostly for the ions' polarisation beyond it. The motion and its forces are only those within the cell. By the forces that set off that motion, the phonons' mean energy is 41 meV, and so the Huang–Rhys factor is 26. That makes the band 0.49 eV wide at half its height in the cold, and 0.60 eV at 300 K. The two states' parabolas cross 0.52 eV up, which is the classical barrier to capture without light. Any error in HSE06's gap passes into these energies. This capture is at the level (0/−1), 2.54 eV above the valence-band top and 0.80 eV below the conduction-band bottom. That isn't among the levels above, since the state at a charge of 0 misses being stable by 0.02 eV where it comes nearest. In that state, with one unpaired electron and 60% of the atoms' spin on one Pt, it has 7 O at 2.01 to 2.94 Å, where La had 8 O at 2.40 to 2.80 Å (of which 1 O is now 3.02 Å away). Stiff modes rule the phonons' mean energy, so the Huang–Rhys factor is a lower bound. This isn't the light of a transition within Zr's own d or f shells, which wasn't calculated. The hole is taken from its band's edge, though by this method it first traps itself in this crystal, by perhaps 0.25 eV, which would lower the zero-phonon line by as much. In our tests in GaN, this method's emission peaks were 0.15 to 0.9 eV too low."]}, "run_times": {"this_property": ["Our DFT code, r²SCAN single point, 5 runs: from 14 s (20 atoms, 36 k-points) to 2.3 min (80 atoms, 1 k-point, spin-polarised) on 4 vCPUs, summing to 5.4 min.", "Our DFT code, HSE06 single point (20 atoms, 32 k-points): 90 s on 16 vCPUs (AMD EPYC).", "Our DFT code, r²SCAN single point with band energies (20 atoms, 72 k-points, bands at 4 k-points): 20 s on 4 vCPUs (AMD EPYC).", "Our DFT code, r²SCAN DFPT Γ-point phonons, permittivity and Born charges with their ground state (20 atoms, 75 k-points, further k-points of its own for the field's response): 84 s on 16 vCPUs (AMD EPYC).", "pydefect, finite-size charge corrections, 13 runs: 2 to 4 s each on 4 vCPUs, summing to 35 s.", "Its runs, timed or not, include those on the perfect crystal, and any on an element, but not those behind its hull of competing phases."]}}